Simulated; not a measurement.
{"reaction": "SiI4 + HF → SiFI3 + HI", "what": "Exchange of I in silicon tetraiodide with HF, in the gas", "about": "Each species is calculated as one uncharged molecule in vacuum, in its lowest form found, whatever its form in a real solid, liquid or vapour. Molecules are chosen to fill series, and some have never been made.", "series": ["Exchange of I in MI4 with HF, in the gas", "Exchange of X in SiX4 with HF, in the gas", "Exchange of I in SiI4 with a co-reactant, in the gas"], "method": {"program": "The DFT code, in Gaussian basis sets, with all electrons and scalar relativity (X2C).", "structures": "Shapes, conformers and spins were searched with the learned potential OrbMol-v2. The lowest few of each spin were then relaxed in PBE0-D3(BJ), which also gave the harmonic vibrations. That used x2c-TZVPPall on C and H, and the energies' basis on other atoms.", "energies": "Single points on those structures, each with a search for lower electronic states, in x2c-TZVPPall (quadruple zeta from K on) with added diffuse functions, and with no counterpoise correction. Open shells are unrestricted, and so is a singlet where that lowers it. Each species has the spin that is lowest in ωB97M-V, which is the main method. ωB97M(2) is a double hybrid.", "CCSD(T)": "On restricted Hartree–Fock orbitals, in x2c-TZVPPall, plus MP2's change on going to x2c-QZVPPall with added diffuse functions. Hf to Hg instead have cc-pwCVTZ-PP and cc-pwCVQZ-PP, with core potentials. The valence is correlated, with any shells just under it, and the rest is frozen. It isn't extrapolated to a complete basis.", "thermal_terms": "An ideal gas at 1 bar, of rigid rotors with PBE0-D3(BJ)'s unscaled harmonic vibrations. The entropy of modes under about 100 cm⁻¹ is damped by Grimme's formula. Only one conformer counts, so entropies and free energies of floppy molecules are rough. All the methods share these terms, and the spin–orbit shift.", "charges_and_bond_orders": "Intrinsic charges and spin populations come from the DFT code's own form of intrinsic atomic orbitals, and bond orders are Wiberg–Mayer indices in similar orbitals.", "spin_orbit_coupling": "Its shift is that of self-consistent two-component PBE0, in a triple-zeta basis with spin–orbit core potentials on heavy atoms. A light degenerate radical has its first-order lowering instead, and a free F, Cl or Br atom has its hydride's shift plus that lowering (an atom's from the DFT code's built-in PBE atom)."}, "check_against_measurements": "On 30 measured exchange enthalpies (nearly all the mean, per ligand, of replacing all of a centre's halides, methyls or hydrides with HF or water), ωB97M-V is off by a mean of 5 kJ/mol (11%), and passes the marks that were set beforehand. Its changes between like molecules are 19% off, and 58 of the 58 clear ones have the right sign. The other methods' mean errors are PBE0-D3(BJ) 15% on 32, r²SCAN-D4 10% on 32, ωB97M(2) 9.7%, CCSD(T) 7.6%. Cases that the two ωB97M functionals were probably fitted to don't count for those.", "check_of_the_search": "Of 139 random reactions that were searched again, with 2.5 times the effort and other random starts, 0 of 263 species and 2 of 32 saddles came out over 4 kJ/mol lower. The largest fall in a barrier was 41 kJ/mol (13%). The reaction enthalpies moved by a mean of 0.1 kJ/mol (0.04%). That leaves out 1 whose repeat hadn't ended.", "products_less_reactants": {"enthalpy_at_298_K_kJ_per_mol": {"ωB97M-V": -57.9, "PBE0-D3(BJ)": -40.5, "r²SCAN-D4": -59.2, "ωB97M(2)": -52.0, "CCSD(T)": -53.6}, "agreement": "The 5 values agree on its sign. They span 19 kJ/mol, or 32% of ωB97M-V's.", "its_parts_kJ_per_mol": {"ωB97M-V electronic energy": -51.6, "spin–orbit shift": 1.6, "PBE0-D3(BJ) zero-point energy": -5.6, "heating to 298 K": -2.3}, "PBE0-D3(BJ)_entropy_at_298_K_J_per_mol_K": 19, "ωB97M-V_Gibbs_energy_at_1_bar_kJ_per_mol": {"298 K": -64, "500 K": -69, "700 K": -75}, "D3(BJ)_dispersion's_part_of_PBE0's_value_kJ_per_mol": 9.9}, "barrier": {"path": "One step, in the reactant's spin, in which one molecule of the co-reactant binds to the centre, and passes a hydrogen to the leaving ligand's donor atom. No other mechanism was searched, and one may be faster. Any complex of the two reactants isn't calculated here. Where a Lewis acid meets a base such as NH3 or H2O, the barrier from their complex can be higher by 100 kJ/mol or more.", "search": "It's the lowest found in 16 tries with the learned potential OrbMol-v2, refined in PBE0-D3(BJ). It was followed downhill to both sides in PBE0-D3(BJ) too.", "check_against_measurements": "This kind of step is unchecked, as the check had no such case. A check on 9 measured activation energies (of β-hydride elimination from alkyls of B, Al and Ga, and of the decay of SiH4, Si2H6 and GeH4) missed its marks, as only 5 gave a saddle in PBE0. With ωB97M-V added for such saddles, 9 of the same cases give one, and ωB97M-V is off by a mean of 10 kJ/mol (6.3%), and most on Si2H6, whose saddle lies under its products. Its changes between like molecules are 83% off, and too few are clear for a verdict.", "from_the_separate_reactants_to_the_saddle_without_tunnelling": {"enthalpy_at_298_K_kJ_per_mol": {"ωB97M-V": 120.1, "PBE0-D3(BJ)": 118.7, "r²SCAN-D4": 108.9, "ωB97M(2)": 129.3, "CCSD(T)": 132.3}, "agreement": "The 5 values agree on its sign. They span 23 kJ/mol, or 19% of ωB97M-V's.", "its_parts_kJ_per_mol": {"ωB97M-V electronic energy": 127.6, "spin–orbit shift": -1.6, "PBE0-D3(BJ) zero-point energy": -1.1, "heating to 298 K": -4.8}, "PBE0-D3(BJ)_entropy_at_298_K_J_per_mol_K": -120, "ωB97M-V_Gibbs_energy_at_1_bar_kJ_per_mol": {"298 K": 156, "500 K": 181, "700 K": 206}, "D3(BJ)_dispersion's_part_of_PBE0's_value_kJ_per_mol": -6.1}, "saddle_in_PBE0-D3(BJ)": {"imaginary_wavenumber_cm⁻¹": 208, "breaking": [{"bond": "F–H", "length_Å": 1.039, "order": 0.47}, {"bond": "Si–I", "length_Å": 2.86, "order": 0.49}], "forming": [{"bond": "I–H", "length_Å": 2.017, "order": 0.37}, {"bond": "Si–F", "length_Å": 1.92, "order": 0.32}], "moving_hydrogen's_intrinsic_charge_e": 0.37, "centre's_intrinsic_charge_e": 0.63, "atoms_Å": "Si 0.000 0.000 0.000; I -1.090 -1.755 -1.373; I 2.348 -0.215 -0.574; I 0.322 2.664 0.989; I -0.683 -0.749 2.225; F -0.842 1.225 -1.216; H -0.601 2.101 -0.713"}}, "rates": {"method": "Transition-state theory for this one path, with no tunnelling or recrossing, for a free precursor molecule in 100 Pa of the co-reactant. It's capped where the step or its reverse would outrun the collisions of hard spheres 5 Å across. Where the two bind by over about 90 kJ/mol, most of the precursor can be held as their complex, and reacts more slowly than this. It's the forward rate alone, in the high-pressure limit, so a small molecule at a reactor's pressure can be far slower, and a surface far faster. The rates aren't checked against measurements, and an error of 10 kJ/mol changes one 8-fold at 300 °C. The methods share their entropies, whose error can be tenfold too, and isn't in the spread.", "200 °C": {"log10_of_the_rate_per_s": {"ωB97M-V": -9.6, "PBE0-D3(BJ)": -9.4, "r²SCAN-D4": -8.4, "ωB97M(2)": -10.6, "CCSD(T)": -10.9}, "spread_across_methods_in_powers_of_ten": 2.6, "in_ωB97M-V": {"set_by": "the saddle", "ΔH_kJ_per_mol": 119, "log10_of_the_prefactor_of_exp(−ΔH/RT)_per_s": 3.6}}, "300 °C": {"log10_of_the_rate_per_s": {"ωB97M-V": -7.2, "PBE0-D3(BJ)": -7.1, "r²SCAN-D4": -6.2, "ωB97M(2)": -8.1, "CCSD(T)": -8.3}, "spread_across_methods_in_powers_of_ten": 2.1, "in_ωB97M-V": {"set_by": "the saddle", "ΔH_kJ_per_mol": 119, "log10_of_the_prefactor_of_exp(−ΔH/RT)_per_s": 3.6}}, "400 °C": {"log10_of_the_rate_per_s": {"ωB97M-V": -5.5, "PBE0-D3(BJ)": -5.4, "r²SCAN-D4": -4.7, "ωB97M(2)": -6.3, "CCSD(T)": -6.5}, "spread_across_methods_in_powers_of_ten": 1.8, "in_ωB97M-V": {"set_by": "the saddle", "ΔH_kJ_per_mol": 119, "log10_of_the_prefactor_of_exp(−ΔH/RT)_per_s": 3.7}}}, "species": [{"species": "SiI4", "name": "silicon tetraiodide", "formula": "I4Si", "spin": "singlet", "starts_relaxed": {"by the learned potential": 16, "by DFT, until clearly higher": 3}, "in_PBE0-D3(BJ)": {"bonds_to_the_centre": [{"ligand": "I", "count": 4, "distances_Å": {"Si–I": 2.431}, "bond_order": 0.96, "relaxed_force_constant_N_per_m": 180, "ligand's_intrinsic_charge_e": -0.11}], "angles_degrees": {"I–Si–I": [109, 110]}, "centre's_charge_e": {"intrinsic": 0.43, "Bader": 2.06}, "dipole_moment_D": 0.0, "highest_filled_level_eV": -7.71, "orbital_gap_eV": 5.07, "zero_point_energy_kJ_per_mol": 10.8, "entropy_at_298_K_J_per_mol_K": 401, "strongest_harmonic_infrared_bands_[cm⁻¹,km/mol]": [[412, 295]], "atoms_Å": "Si 0.000 0.000 0.000; I -1.613 -1.079 -1.464; I 2.185 0.000 -1.063; I -0.695 2.290 0.425; I 0.121 -1.213 2.103"}}, {"species": "HF", "name": "hydrogen fluoride", "formula": "HF", "smiles": "F", "spin": "singlet"}, {"species": "SiFI3", "name": "fluorotriiodosilane", "formula": "FI3Si", "spin": "singlet", "starts_relaxed": {"by the learned potential": 16, "by DFT, until clearly higher": 3}, "in_PBE0-D3(BJ)": {"bonds_to_the_centre": [{"ligand": "F", "count": 1, "distances_Å": {"Si–F": 1.587}, "bond_order": 0.63, "relaxed_force_constant_N_per_m": 533, "ligand's_intrinsic_charge_e": -0.54}, {"ligand": "I", "count": 3, "distances_Å": {"Si–I": 2.416}, "bond_order": 0.99, "relaxed_force_constant_N_per_m": 193, "ligand's_intrinsic_charge_e": -0.12}], "angles_degrees": {"F–Si–I": [108], "I–Si–I": [111]}, "centre's_charge_e": {"intrinsic": 0.89, "Bader": 2.48}, "dipole_moment_D": 0.9, "highest_filled_level_eV": -7.8, "orbital_gap_eV": 5.58, "zero_point_energy_kJ_per_mol": 16.0, "entropy_at_298_K_J_per_mol_K": 388, "strongest_harmonic_infrared_bands_[cm⁻¹,km/mol]": [[192, 8], [445, 342], [896, 101]], "atoms_Å": "Si 0.000 0.000 0.000; F 0.376 -1.539 0.088; I 0.121 0.649 -2.324; I 1.600 1.221 1.337; I -2.242 0.253 0.865"}}, {"species": "HI", "name": "hydrogen iodide", "formula": "HI", "smiles": "I", "spin": "singlet"}], "run_times": ["search over shapes, conformers and spins, with the learned potential OrbMol-v2, 4 runs (2 to 5 atoms): 10 to 24 s each on 4 vCPUs (AMD EPYC).", "PBE0-D3(BJ) relaxations and vibrations, in the DFT code (5 atoms): 458 s on 8 vCPUs (AMD EPYC).", "single points in four functionals, with PBE0's charges and bond orders, in the DFT code, 2 runs (5 to 7 atoms): 102 to 184 s each on 8 vCPUs (AMD EPYC).", "PBE0-D3(BJ) relaxations and vibrations, in the DFT code, 3 runs (2 to 5 atoms): 4 to 639 s each on 4 vCPUs (AMD EPYC).", "single points in four functionals, with PBE0's charges and bond orders, in the DFT code, 3 runs (2 to 5 atoms): 8 to 158 s each on 4 vCPUs (AMD EPYC).", "PBE0 single points without and with spin–orbit coupling, in the DFT code, 5 runs (2 to 7 atoms): 3 to 25 s each on 4 vCPUs (AMD EPYC).", "CCSD(T) in a triple-zeta basis, and MP2 in a quadruple-zeta one, in the DFT code, 3 runs (5 to 7 atoms): 56 to 169 s each on 16 vCPUs (AMD EPYC).", "CCSD(T) in a triple-zeta basis, and MP2 in a quadruple-zeta one, in the DFT code, 2 runs (2 atoms): 3 s each on 4 vCPUs (AMD EPYC).", "search for the saddle point, with the learned potential OrbMol-v2 (7 atoms): 66 s on 4 vCPUs (AMD EPYC).", "PBE0-D3(BJ) saddle search and vibrations, in the DFT code (7 atoms): 1,003 s on 8 vCPUs (AMD EPYC)."]}